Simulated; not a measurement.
{"formula": "PdPt5As", "space_group": "P4/mmm", "property": "electric field gradients and quadrupole couplings", "method": {"name": "r²SCAN", "program": "dft", "known_error": "In our tests on 74 crystals, 83 quadrupole couplings of various elements lay typically 10% from the measured ones, and within 25% four times in five, though small ones can be far off."}, "notes": ["The gradients are for atoms at rest. Vzz is the tensor's principal value of largest size. A coupling is the size of eQVzz/h, for the isotope's tabulated quadrupole moment Q (Stone, IAEA, INDC(NDS)-0833, 2021). A site's number counts its element's sites in the structure's order.", "Spin–orbit coupling is left out, which can move the gradients at and beside Pt. In our tests it moved some heavy elements' by next to nothing, and Bi's in Bi₂Se₃ by over half."], "values": {"sites": {"Pd": {"Vzz_1e21_V_per_m2": null}, "Pt1": {"Vzz_1e21_V_per_m2": null}, "Pt2": {"Vzz_1e21_V_per_m2": null}, "As": {"Vzz_1e21_V_per_m2": 0.78, "asymmetry": 0.0, "Vzz_axis": "along c", "isotope": "75As", "quadrupole_coupling_size_MHz": 5.87, "highest_NQR_line_MHz": 2.94}}}, "structure": {"cell": {"a": 3.912, "c": 7.284}, "sites": [["Pd", "1a", 0, 0, 0], ["Pt", "1c", 0.5, 0.5, 0], ["Pt", "4i", 0, 0.5, 0.2815], ["As", "1b", 0, 0, 0.5]], "relaxed_in": "r²SCAN", "starting_structure": "a calculated one from the Alexandria database"}, "ground_state": {"method": "r²SCAN", "program": "dft", "energy_above_hull_meV_per_atom": 53, "magnetic_order": "none"}, "notes_on_the_results": {"notes": ["In 10²¹ V/m², Vzz comes out as +0.24 (asymmetry 0.00) at Pd, −1.9 (asymmetry 0.00) at Pt1 and −10.3 (asymmetry 0.00) at Pt2. That isn't given as a value, since it's what is left of large parts that cancel, on which our codes have disagreed.", "By Löwdin's projections, As's p orbital along the axis of Vzz holds 1.11 electrons, and the two across it 1.14 each on average. These counts move charge from anions to cations, so they compare only between sites with like neighbours, and to about 0.03 electron. In our tests an imbalance of under 0.2 electron followed the gradient poorly."]}, "run_times": {"this_property": ["r²SCAN single point with electric field gradients (7 atoms, 3,584 k-points): 18 s on 16 vCPUs (AMD EPYC).", "r²SCAN single point with electric field gradients (7 atoms, 1,536 k-points): 26 s on 4 vCPUs (AMD EPYC).", "r²SCAN single point (7 atoms, 810 k-points): 21 s on 4 vCPUs (AMD EPYC).", "Together these used 7.9 vCPU-minutes."]}}